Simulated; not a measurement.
{"step": "NHN* → N2* + H*", "face": "Ru(0001)", "about": "Part of a network of reactions for the thermal atomic layer deposition of Ru on itself. The slab was cut from the crystal at rev-vdW-DF2's lattice (a = 2.711, c = 4.276 Å), and is 6.4 Å thick, with its lowest 50% of atoms held. In rev-vdW-DF2's tests of this slab with Cl, CO and an adatom, a finer k-mesh than the energies' moved an energy of adsorption by up to 0.01 eV (0.5%), a wider cell (where the site was the same) by 0.01 eV (0.6%), and more held layers by 0.07 eV (3.3%), where the percentages are of those energies' mean size.", "method": "Plane-wave PAW DFT in our DFT code. rev-vdW-DF2 made the structures and vibrations, from starts that learned potentials proposed, and r²SCAN+rVV10, optB88-vdW and RPBE are single points on those structures. optB88-vdW is close kin to rev-vdW-DF2, so their agreement shows little, and RPBE has no dispersion, so it binds large fragments too weakly. A star marks what is adsorbed. Each fragment is alone in its cell on a clean face, where a film that grows is crowded and rough. Energies are electronic, with no zero-point energy unless they say so. The slab is Ru64, with its lowest 32 atoms held, in a cell of 1.02 nm² by 22.5 Å, with a dipole correction. Its k-mesh is 2×2 shifted for structures and 3×3 shifted for energies, which are extrapolated from a Gaussian smearing of 0.2 eV. Each energy had a search for lower electronic states. rev-vdW-DF2's also tested for a magnet, and the other methods have spin only where it found one. Wavenumbers are with the slab held still, so by the reduced mass the stretch of a bond to one of its atoms is too low, by up to about half where that atom is much the lighter. Reactants and products are each at their lowest found, and apart, from runs that aren't among those timed here. Atoms count as bonded within 1.22 times the sum of their covalent radii plus 0.1 Å, and hollows of different stacking aren't told apart.", "search": "The learned potential PET-MAD began 18 scans and 40 guesses with the bonds half made, and refined the lowest, which it also tried at 24 other places. Another learned potential climbed from 32 copies of the lowest tops. DFT tried 3 of the lowest paths, and a lower one may exist. Moves between sites and conformers are taken to be faster than the step. One calculator jumped between all these structures, which is the likely cause of any warning on its trajectory's energy.", "known_errors": ["Against 15 barriers of small molecules on Ru, Rh, Ir and NiAl, derived from measurements (three are those of functionals that match molecular beams, one of them RPBE), the mean absolute error was 0.41 eV (46% of the mean size) in rev-vdW-DF2, 0.50 (55%) in r²SCAN+rVV10, 0.35 (39%) in optB88-vdW and 0.16 (18%) in RPBE. On average rev-vdW-DF2 put the 7 from the gas 0.56 eV (77%) too low, the 5 splittings on the surface 0.29 eV (31%) too low and the 3 recombinations 0.28 eV (22%) too high. In rev-vdW-DF2, 29 differences between them of over 0.2 eV (0.87 on average) were 58% off, and 86% had the right sign. So rev-vdW-DF2 missed our pass mark (0.2 eV and 25%, with differences under 50% off and 85% right in sign). RPBE met it. Trends between faces are barely tested. No measured case had a halogen, a precursor or a large ligand, or was on Mo or a silicide.", "A random 162 steps were searched again on PET-MAD alone, about three times as hard and from another seed. In rev-vdW-DF2 its top was over 0.1 eV lower (about 14% of a typical barrier) in 24, and that much higher in 11. Only 10 of the lower ones were converged saddles that lead to the products, and those were at most 0.5 eV lower.", "As a test of the program alone, VASP made r²SCAN+rVV10 single points on the same structures for 1099 steps of smaller fragments without spin. Its barriers differed from our DFT code's by a mean 0.004 eV (0.6% of their mean size), and by at most 0.03."], "outcome": "The top is a saddle that was converged on DFT's forces, with a negative curvature along its mode. DFT relaxations from its two sides gave the structures before and after it. Those could stop at 0.05 eV/Å, so either may be a shelf and no true minimum.", "top_above_the_reactants_eV": {"rev-vdW-DF2": 0.92, "r²SCAN+rVV10": 0.98, "optB88-vdW": 0.93, "RPBE": 0.95, "range": "0.06 eV, 6% of their mean size (0.06 eV without RPBE)"}, "reaction_energy_eV": {"rev-vdW-DF2": -0.78, "r²SCAN+rVV10": -0.8, "optB88-vdW": -0.84, "RPBE": -1.08, "range": "0.30 eV, 34% of their mean size (0.06 eV without RPBE)", "signs": "agree"}, "rates": {"about": "By transition-state theory, at kT/h over the highest in free energy of the top and the two sides, with no tunnelling, diffusion or count of equivalent paths. Where two fragments meet, a constant is per site, and is to be multiplied by both coverages. The adsorbate's atoms vibrate harmonically on a rigid slab, with imaginary modes and those under 50 cm⁻¹ raised to that, which understates the entropy of what is loosely bound.", "°C": [200, 300, 400], "forward": {"rev-vdW-DF2_zero_point_change_to_the_top_eV": -0.21, "rev-vdW-DF2_prefactor_over_the_top_at_300_°C_per_s": "1.8e+13", "log10_rate_constant_per_s": {"rev-vdW-DF2": [5.7, 7.1, 8.1], "r²SCAN+rVV10": [4.9, 6.5, 7.6], "optB88-vdW": [5.5, 6.9, 8.0], "RPBE": [5.3, 6.8, 7.8], "range": [0.8, 0.6, 0.5], "range_without_RPBE": [0.8, 0.6, 0.5]}}, "backward": {"rev-vdW-DF2_zero_point_change_to_the_top_eV": -0.09, "rev-vdW-DF2_prefactor_over_the_top_at_300_°C_per_s": "1.8e+12", "log10_rate_constant_per_s": {"rev-vdW-DF2": [-4.8, -1.8, 0.3], "r²SCAN+rVV10": [-5.8, -2.6, -0.3], "optB88-vdW": [-5.7, -2.5, -0.3], "RPBE": [-8.3, -4.7, -2.1], "range": [3.5, 2.9, 2.4], "range_without_RPBE": [1.0, 0.8, 0.6]}}}, "in_rev-vdW-DF2": {"apart": {"NHN*": "N to 3 Ru; N to 1 Ru", "H*": "H to 3 Ru", "N2*": "N to 1 Ru"}, "along_the_path": {"before": {"eV_against_the_top_on_the_structures_mesh": -0.9, "parting_N2–H3_Å": 1.04, "bonded": "N to 3 Ru; N to 1 Ru"}, "top": {"eV_against_the_top_on_the_structures_mesh": 0.0, "parting_N2–H3_Å": 1.45, "bonded": "N to 3 Ru; N to 1 Ru; H to 1 Ru"}, "after": {"eV_against_the_top_on_the_structures_mesh": -1.04, "parting_N2–H3_Å": 3.74, "bonded": "N to 3 Ru; N to 1 Ru; H to 3 Ru"}}, "at_the_top": {"bonds_to_the_slab_Å": {"N1–Ru(s)": [2.02, 2.14, 2.19], "N2–Ru(s)": [2.15], "H3–Ru(s)": [1.83]}, "own_bonds_Å": {"N1–N2": 1.25}, "bader_charge_e": -0.71, "bader_charges_e": {"N1": -0.51, "N2": -0.27, "H3": 0.06}, "work_function_eV": {"clean": 5.3, "with_it": 5.39}, "d_band_centre_of_the_bonded_atoms_when_clean_eV": -1.46, "largest_move_of_a_slab_atom_Å": 0.09, "wavenumbers_cm-1": "1234i 160 235 300 315 412 625 1034 1315", "structure_Å": "N1 0.00 0.00 1.40; N2 -0.77 -0.78 2.01; H3 -0.48 -2.15 1.63; Ru(s) -1.53 -0.70 0.00; Ru(s) -0.13 1.69 0.08; Ru(s) 1.31 -0.72 0.03; Ru(s) -0.14 -3.03 0.06"}}, "run_times": ["a search for a fragment's poses with the learned potential PET-MAD (67 atoms): 154 s on 16 vCPUs (AMD EPYC).", "a search for a step's saddles with the learned potential PET-MAD (67 atoms): 1,599 s on 16 vCPUs (AMD EPYC).", "rev-vdW-DF2 search for a saddle and its ends in our DFT code, with the learned potential PET-MAD choosing the steps (67 atoms): 917 s on 16 vCPUs (AMD EPYC).", "rev-vdW-DF2 relaxation of a slab in our DFT code (64 atoms): 29 s on 16 vCPUs (AMD EPYC).", "rev-vdW-DF2 single point on a slab in our DFT code, with a search for lower electronic states, 3 runs (64 to 67 atoms): 16 to 338 s each on 16 vCPUs (AMD EPYC).", "r²SCAN+rVV10 single point on a slab in our DFT code, with a search for lower electronic states, 2 runs (64 to 67 atoms): 130 to 176 s each on 16 vCPUs (AMD EPYC).", "optB88-vdW single point on a slab in our DFT code, with a search for lower electronic states, 2 runs (64 to 67 atoms): 32 to 57 s each on 16 vCPUs (AMD EPYC).", "RPBE single point on a slab in our DFT code, with a search for lower electronic states, 2 runs (64 to 67 atoms): 24 to 45 s each on 16 vCPUs (AMD EPYC).", "searches for saddles and their ends with a learned potential, and not DFT (67 atoms): 14 s on one shared H100.", "rev-vdW-DF2 force constants of an adsorbate by finite differences in our DFT code (67 atoms): 277 s on 16 vCPUs (AMD EPYC)."]}